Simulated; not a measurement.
{"formula": "MgS", "space_group": "Fm-3m", "property": "the optical frequencies, with the atoms that move in each", "method": {"name": "lattice dynamics at Γ, starting from the crystal as relaxed in B3LYP", "program": "our DFT code", "run_in": "B3LYP", "as_run": ["Our DFT code calculated the vibrations at Γ by perturbation theory in B3LYP, for the relaxed crystal."], "in_general": "The harmonic frequencies at the zone centre of the primitive cell are calculated in the ground state's own method and magnetic order, for a metal or an insulator. They leave out the longitudinal shift, anharmonicity and the rest of the zone, so they can't show that a crystal is stable. Against 15 or more crystals' measurements, r²SCAN's and HSE06's highest frequency was typically 2 or 3% off, more if soft. Our DFT code gives the force constants, or VASP the forces on displaced atoms, from which our own scripts take them. The scripts impose the crystal's symmetry and the acoustic sum rule, and find the modes."}, "notes": ["Our DFT code calculated the vibrations at Γ by perturbation theory in B3LYP, for the relaxed crystal."], "structure": {"cell": {"a": 5.246}, "sites": [["Mg", "4a", 0, 0, 0], ["S", "4b", 0.5, 0.5, 0.5]], "relaxed_in": "B3LYP", "starting_structure": "a measured one from the Crystallography Open Database"}, "values": {"lowest_optical_vibration_at_Γ_in_cm⁻¹": 202, "highest_vibration_at_Γ_without_the_longitudinal_shift_in_cm⁻¹": 202}, "notes_on_the_results": {"notes": ["Optical vibrations at Γ in cm⁻¹: 202 (×3). Its kinetic energy is 57% Mg and 43% S. In a polar crystal these are the transverse frequencies.", "Each element's frequency in cm⁻¹, if one of its atoms moved in every primitive cell, all in step, with the other atoms held, as a root mean square over sites and directions: Mg 153 and S 133. That leaves out the forces between an atom and its own copies, the nearest 3.7 Å away, so an atom that moved alone could be far faster. The root mean square of all the frequencies at Γ, with the three acoustic ones as zero, is 143 cm⁻¹."]}, "run_times": {"this_calculation": ["Our DFT code, B3LYP DFPT Γ-point phonons with their ground state (2 atoms, 6×6×6 k-mesh): 11 s on 16 vCPUs (Intel Xeon)."]}}